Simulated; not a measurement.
{"formula": "BaZrN2", "space_group": "P4/nmm", "property": "point defect", "of": {"defect": "interstitial H"}, "method": {"name": "HSE06 supercell at one k-point, with the atoms held where r²SCAN left them after a search in PBEsol, and corrected for its size", "program": "VASP 6.6.1, with our DFT code for the band gap and the permittivities, and pydefect 0.10.1 for the correction", "known_error": "Hydrogen's levels were 0.09 eV from measured ones on average in eight semiconductors."}, "notes": ["Charges from +1 to −1 were calculated, in a supercell of 64 atoms whose images lie 11.8 Å apart. There, at one mean-value k-point, away from Γ, VASP relaxed twelve defect structures with PBEsol, and then, with r²SCAN, the best at each charge that the defect held. A relaxation stops, often at its first step in the second functional, once it is predicted to gain under 4 meV more in the first or 8 meV in the second, and that gain is counted. One that runs out of steps may have up to 50 meV left. The size correction (after Kumagai and Oba) uses a static permittivity of 22 to 34 by axis.", "Only its likeliest places were calculated, so a lower one may have been missed. Only the nearest neighbours are listed, so longer bonds may be left out.", "The remaining notes are on the crystal's structure and ground state.", "The gap in r²SCAN is typically 20 to 30% too narrow, by our tests."], "caution": "Some of these results are doubtful; see the notes after them.", "structure": {"origin_choice": 2, "cell": {"a": 4.17, "c": 8.404}, "sites": [["Ba", "2c", 0.25, 0.25, 0.3481], ["Zr", "2c", 0.25, 0.25, 0.9124], ["N", "2a", 0.75, 0.25, 0], ["N", "2c", 0.25, 0.25, 0.6755]], "relaxed_in": "r²SCAN", "starting_structure": "a calculated one from the Materials Project"}, "values": {"host_band_gap_eV": 2.07, "stable_charges": [1, -1], "further_charges_may_be_stable": true, "transition_levels": [{"charges": "+1/-1", "above_valence_band_eV": 1.99, "below_conduction_band_eV": 0.08}]}, "ground_state": {"method": "r²SCAN", "program": "our DFT code", "energy_above_hull_meV_per_atom": 0, "magnetic_order": "none"}, "notes_on_the_results": {"notes": ["VASP then ran HSE06 on three of the defect's structures and on the perfect cell, with the atoms held. Those are the states that were stable in r²SCAN or might become so, and the hybrid hasn't tested any other charge. The valence-band top is the perfect cell's highest level, moved by r²SCAN's step from its k-point to the true top, and the gap of 2.1 eV is HSE06's by our DFT code.", "As the Fermi level rises through the gap, the defect's charge goes from +1 to −1. (+1/−1) lies 1.99 eV above the valence-band top and 0.08 eV below the conduction-band bottom. It takes more than one electron at once, but there the charge 0 lies 0.08 eV higher by a hydrogen-like estimate, so near that a negative U isn't shown.", "Counting from the valence-band top, the study from r²SCAN's energies, in the same gap, has (+1/−1) at 1.93 eV.", "At a charge of +1, it has 1 N at 1.03 Å. At a charge of −1, it has 4 Ba at 2.38 Å and 4 N at 2.73 Å.", "The level (+1/−1) lies so near the conduction-band bottom that the charge −1 may not be stable.", "The remaining notes are on the crystal's structure and ground state.", "Learned potentials relaxed some other structures of this formula and put them higher, and DFT didn't calculate them, so one may still be lower."]}, "run_times": {"this_property": ["Our DFT code, r²SCAN single point (8 atoms, 64 k-points): 3 s on 4 vCPUs (Intel Xeon 6975P-C).", "Our DFT code, HSE06 single point with band energies (8 atoms, 128 k-points, bands at 1 k-point): 24 s on 16 vCPUs (AMD EPYC).", "Our DFT code, r²SCAN single point with band energies (8 atoms, 128 k-points, bands at 4 k-points): 4 s on 4 vCPUs (Intel Xeon 6975P-C).", "Our DFT code, r²SCAN DFPT Γ-point phonons, permittivity and Born charges with their ground state (8 atoms, 144 k-points, further k-points of its own for the field's response): 68 s on 4 vCPUs (Intel Xeon 6975P-C).", "pydefect, finite-size charge corrections, 14 runs: 2 to 3 s each on 4 vCPUs, summing to 30 s.", "Its runs, timed or not, include those on the perfect crystal, and the semilocal search for the defect's structures."]}}